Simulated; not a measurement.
{"formula": "TlPbMnCl6", "space_group": "P1", "property": "effective masses", "method": {"name": "r²SCAN+U+rVV10 without spin–orbit coupling or phonons, as the bare bands' conductivity masses, averaged over each edge's carriers at 300 K", "program": "The DFT code and BoltzTraP2 26.3.1"}, "notes": ["A carrier's mass is the harmonic mean over directions.", "The distance to the next band is the least at one k-point, among the states within 0.1 eV of the edge.", "A density-of-states mass is that of one band with both spins which would hold as many carriers.", "The moments are held in their order, which a real crystal may have lost at 300 K. Another order, even of nearly the same energy, can halve or double a heavy mass.", "These masses can depend strongly on the U, and with the same U two codes differed by a quarter in one of our tests. Real carriers in such a crystal may hop as small polarons, which are left out.", "Coordinates of k are in the reciprocal axes of the conventional cell.", "The remaining notes are on the crystal's structure and ground state.", "In our tests on five chlorides and bromides, the gap in r²SCAN with a U was up to 1.5 eV too narrow.", "r²SCAN+U+rVV10 can choose the wrong magnetic order, or give one to a crystal that really has none.", "With a U, an order of the d orbitals can distort a crystal far more than it really does."], "caution": "Some of these results are doubtful; see the notes after them.", "values": {"electron_mass_mₑ": 3.2, "electron_masses_by_direction_mₑ": {"at 5° from b": 1.2, "at 20° from a": 9.9, "at 19° from the normal to the ab plane": 19}, "electron_density_of_states_mass_mₑ": 3.6, "effective_density_of_conduction_states_at_300_K_per_cm3": 1.7e+20, "conduction_bottom_at": "near k = (0.44, 0.5, 0.17)", "distance_to_the_next_conduction_band_of_its_spin_eV": 3.13, "distance_to_the_conduction_bottom_of_the_other_spin_eV": 2.4, "hole_mass_mₑ": 4.7, "hole_masses_by_direction_mₑ": {"at 19° from [10−1]": 2.3, "at 22° from b": 8.2, "at 21° from [1−11]": 12}, "hole_density_of_states_mass_mₑ": 6.9, "effective_density_of_valence_states_at_300_K_per_cm3": 4.6e+20, "valence_top_at": "zone-boundary point k = (0.5, −0.5, 0)", "distance_to_the_next_valence_band_of_its_spin_eV": 0.2, "distance_to_the_valence_top_of_the_other_spin_eV": 0.21}, "structure": {"cell": {"a": 5.622, "b": 6.657, "c": 6.931, "alpha": 61.7, "beta": 88.31, "gamma": 89.59}, "sites": [["Tl", "1a", 0, 0, 0], ["Pb", "1a", 0.3909, 0.3452, 0.2909], ["Mn", "1a", 0.2741, 0.6792, 0.6462], ["Cl", "1a", 0.0113, 0.456, 0.021], ["Cl", "1a", 0.0305, 0.5522, 0.4636], ["Cl", "1a", 0.0381, 0.0019, 0.5407], ["Cl", "1a", 0.4927, 0.3568, 0.744], ["Cl", "1a", 0.4968, 0.7865, 0.8561], ["Cl", "1a", 0.508, 0.9278, 0.2866]], "relaxed_in": "r²SCAN+U+rVV10 (U = 1.7 eV on Mn)", "starting_structure": "a calculated one from the Alexandria database"}, "ground_state": {"method": "r²SCAN+U+rVV10", "program": "dft", "energy_above_hull_meV_per_atom": 61, "magnetic_order": "ferromagnetic"}, "notes_on_the_results": {"notes": ["HSE06 puts the conduction bottom at zone-boundary point k = (0.5, −0.5, 0), so the electrons' masses may differ from these.", "The gap of these bands, 0.83 eV, is well under HSE06's, 1.73, but HSE06 can overstate the gaps of such compounds, so either may be the nearer.", "The remaining notes are on the crystal's structure and ground state.", "The crystal's relaxation began in space group C2 with 9 atoms in the primitive cell, and didn't keep that symmetry."], "on_the_method": {"known_error": "We have no test on magnets or on bands as narrow as its electrons' and holes', whose masses depend strongly on the functional and the U, and whose real carriers often hop as small polarons."}}, "run_times": {"this_property": ["r²SCAN+U+rVV10 single point with band energies, 6 runs (9 atoms, 210 k-points, spin-polarised): from 37 s (bands at 2 k-points) to 59 s (bands at 320 k-points) on 16 vCPUs (Intel Xeon), summing to 5.2 min.", "BoltzTraP2, band interpolation and Boltzmann transport (9 atoms, 4 bands, 641 irreducible k-points): 8 s on 4 vCPUs (AMD EPYC).", "Together these used 83 vCPU-minutes."]}}